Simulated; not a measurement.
{"formula": "IrZn8", "space_group": "I4/mmm", "property": "relaxed structure and formation energy", "method": {"name": "r²SCAN", "program": "dft", "known_error": "On alloys and other crystals with few anions or none in our tests, it missed measured formation enthalpies by 0.05 eV per atom and volumes by 1.5% on average. Its competing phases and elements may have used any of our builds. Put on one zero, their energies agreed within 0.13 meV per atom in nine of ten, but about one magnetic run in fifty ended in another state."}, "notes": ["A learned potential took the relaxation's first steps, and DFT finished it. No distortion of lower symmetry was looked for, except any that an order of spins or orbitals brings, so the crystal may be unstable against one.", "The values with spin–orbit coupling rest on a further run, with no atom moved. All the others leave it out.", "The hull is built from a list of measured and predicted phases of these elements, in the same method. Most of those were relaxed by a learned potential and then loosely by DFT, which in a few left the potential's cell as it was.", "In our tests the cohesive energies of 22 transition metals missed by 0.4 eV per atom on average, and a compound carries its elements' errors in proportion.", "The states at the Fermi level are averaged over about 0.1 eV.", "A label such as Zn1 counts that element's sites, in the structure's order.", "The formation energy is relative to fcc Ir and hcp Zn.", "Our list of phases has no other structure of this formula, so none was compared."], "values": {"formation_energy_eV_per_atom": -0.092, "energy_above_hull_meV_per_atom": 82, "cohesive_energy_eV_per_atom": 2.19, "band_gap_eV": 0.0, "states_at_fermi_level_per_eV_per_atom": 0.25, "unenhanced_sommerfeld_coefficient_mJ_per_K2_per_mol_of_atoms": 0.6, "density_g_per_cm3": 9.54, "volume_Å3_per_atom": 13.83, "magnetic_order": "none", "formation_energy_with_spin_orbit_eV_per_atom": -0.086, "band_gap_with_spin_orbit_eV": 0.0, "states_at_fermi_level_with_spin_orbit_per_eV_per_atom": 0.26, "dimensions_of_bonding": 3, "is_polar": false, "nearest_neighbours_Å": {"Ir–Zn": 2.67, "Zn–Zn": 2.68}, "neighbours": {"Ir": "12 Zn (8 at 2.67 and 4 at 2.71 Å) [cuboctahedron]", "Zn1": "2 Ir at 2.67 Å and 10 Zn at 2.68 to 2.73 Å [cuboctahedron]", "Zn2": "11 Zn at 2.68 to 2.74 Å and 1 Ir at 2.71 Å [cuboctahedron]"}, "shortest_distances_of_other_pairs_Å": {"Ir–Ir": 3.74}, "lowest_mixture_of_other_formulas": [{"formula": "Ir3Zn22", "space_group": "C2/m", "share_of_atoms": 0.817, "formation_energy_eV_per_atom": -0.185, "structure_is_by_analogy": true}, {"formula": "IrZn13", "space_group": "C2/m", "share_of_atoms": 0.183, "formation_energy_eV_per_atom": -0.122, "structure_is_by_analogy": true}], "energy_above_that_mixture_meV_per_atom": 82}, "structure": {"cell": {"a": 8.157, "c": 3.741}, "sites": [["Ir", "2a", 0, 0, 0], ["Zn", "8h", 0.3351, 0.3351, 0], ["Zn", "8i", 0.3322, 0, 0]], "relaxed_in": "r²SCAN", "before_relaxation": {"source": "a calculated one from the Alexandria database", "space_group": "I4/mmm", "cell": {"a": 8.217, "c": 3.868}, "sites": [["Ir", "2a", 0, 0, 0], ["Zn", "8h", 0.3363, 0.3363, 0], ["Zn", "8i", 0.3321, 0, 0]]}}, "notes_on_the_results": {"notes": ["No lower state came from starting with parallel or opposed spins."]}, "run_times": {"relaxation_and_ground_state": ["The learned potential PET-MAD, first guess at the structure, which DFT may not use (9 atoms): 13 s on 4 vCPUs (AMD EPYC).", "r²SCAN single point, 8 runs: from 7 s (9 atoms, 360 k-points, light settings) to 24 s (9 atoms, 320 k-points, spin-polarised, light settings) on 4 vCPUs (Intel Xeon), summing to 2.1 min.", "r²SCAN single point, 2 runs (18 atoms, spin-polarised, light settings): 7 s (180 k-points) and 8 s (160 k-points) on 16 vCPUs (AMD EPYC).", "r²SCAN relaxation (9 atoms, 320 k-points, 6 steps): 33 s on 4 vCPUs (Intel Xeon).", "r²SCAN relaxation (9 atoms, 648 k-points, 8 steps): 12 s on 16 vCPUs (AMD EPYC).", "r²SCAN single point with band energies (9 atoms, 375 k-points, bands at 159 k-points): 33 s on 4 vCPUs (Intel Xeon).", "r²SCAN single point with density of states (9 atoms, 192 k-points, 1,536-point k-mesh for the density of states): 14 s on 4 vCPUs (Intel Xeon).", "r²SCAN+SOC single point with density of states (9 atoms, 192 k-points, 1,536-point k-mesh for the density of states): 11 s on 16 vCPUs (AMD EPYC).", "Together these used 25 vCPU-minutes."]}}